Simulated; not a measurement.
{"formula": "MoNi9In2", "space_group": "P4/mmm", "property": "electric field gradients and quadrupole couplings", "method": {"name": "r²SCAN", "program": "our DFT code", "known_error": "In our tests on 74 crystals, 83 quadrupole couplings of various elements lay typically 10% from the measured ones, and within 25% four times in five, though small ones can be far off."}, "notes": ["The gradients are for atoms at rest. Vzz is the tensor's principal value of largest size. A coupling is the size of eQVzz/h, for the isotope's tabulated quadrupole moment Q (Stone, IAEA, INDC(NDS)-0833, 2021). A site's number counts its element's sites in the structure's order.", "Spin–orbit coupling is left out, which can move the gradients at and beside In. In our tests it moved some heavy elements' by next to nothing, and Bi's in Bi₂Se₃ by over half.", "The gradient at Ni1, Ni2, Ni3 and Ni4 is less sure than the known error says. In our repeats of gradients over 0.3 × 10²¹ V/m² that passed our other checks, our DFT code's and VASP's sizes differed by over a quarter at 17 of 48 sites of Ni and 12 of 44 of Ir, against 4% of all others."], "caution": "Some of these results are doubtful; see the notes after them.", "structure": {"cell": {"a": 3.658, "c": 10.965}, "sites": [["Mo", "1a", 0, 0, 0], ["Ni", "1c", 0.5, 0.5, 0], ["Ni", "2e", 0, 0.5, 0.5], ["Ni", "2h", 0.5, 0.5, 0.3285], ["Ni", "4i", 0, 0.5, 0.1549], ["In", "2g", 0, 0, 0.3318]], "relaxed_in": "r²SCAN", "starting_structure": "a calculated one, made by putting other elements into a structure from the Materials Project or the Crystallography Open Database and relaxing it with the learned potential PET-OMat"}, "values": {"sites": {"Mo": {"Vzz_1e21_V_per_m2": 3.12, "asymmetry": 0.0, "isotope": "95Mo", "quadrupole_coupling_size_MHz": 1.66, "highest_NQR_line_MHz": 0.497}, "Ni1": {"Vzz_1e21_V_per_m2": -4.13, "asymmetry": 0.0, "isotope": "61Ni", "quadrupole_coupling_size_MHz": 16.2, "highest_NQR_line_MHz": 8.1}, "Ni2": {"Vzz_1e21_V_per_m2": -2.15, "asymmetry": 0.16, "isotope": "61Ni", "quadrupole_coupling_size_MHz": 8.4, "highest_NQR_line_MHz": 4.22}, "Ni3": {"Vzz_1e21_V_per_m2": -2.43, "asymmetry": 0.0, "isotope": "61Ni", "quadrupole_coupling_size_MHz": 9.5, "highest_NQR_line_MHz": 4.75}, "Ni4": {"Vzz_1e21_V_per_m2": -3.58, "asymmetry": 0.61, "isotope": "61Ni", "quadrupole_coupling_size_MHz": 14.0, "highest_NQR_line_MHz": 7.44}, "In": {"Vzz_1e21_V_per_m2": 0.96, "asymmetry": 0.0, "Vzz_axis": "along c", "isotope": "115In", "quadrupole_coupling_size_MHz": 17.8, "highest_NQR_line_MHz": 2.97}}}, "ground_state": {"method": "r²SCAN", "program": "our DFT code", "energy_above_hull_meV_per_atom": 33, "magnetic_order": "none"}, "notes_on_the_results": {"notes": ["At In, a coarser mesh of k-points changes the gradient by 6%.", "By Löwdin's projections, In's p orbital along the axis of Vzz holds 0.89 electrons, and the two across it 0.86 each on average. These counts move charge from anions to cations, so they compare only between sites with like neighbours, and to about 0.03 electron. In our tests an imbalance of under 0.2 electron followed the gradient poorly.", "At Mo, Ni1, Ni2, Ni3 and Ni4, a coarser mesh of k-points may change the gradient by up to a quarter, or by 0.04 × 10²¹ V/m² where it is small."]}, "run_times": {"this_property": ["Our DFT code, r²SCAN single point with electric field gradients (12 atoms, 1,152 k-points): 26 s on 16 vCPUs (AMD EPYC).", "Our DFT code, r²SCAN single point with electric field gradients (12 atoms, 588 k-points): 44 s on 4 vCPUs (AMD EPYC).", "Our DFT code, r²SCAN single point (12 atoms, 588 k-points): 46 s on 4 vCPUs (AMD EPYC).", "Together these used 13 vCPU-minutes."]}}